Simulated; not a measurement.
{"formula": "SrRh2B2", "space_group": "I4/mmm", "property": "orbital make-up of the electronic states", "method": {"name": "r²SCAN, with Löwdin's projections of the states", "program": "our DFT code", "known_error": "In our tests on 61 crystals, our DFT code and VASP agreed within 0.05 eV on a centre and 1 point on a share nine times in ten, but another choice of orbitals often changes a share by 10 to 60% of itself, and typically moves a centre by 0.1 eV, or by 0.3 for an early metal's d and 0.7 for a metal's p."}, "notes": ["Our DFT code projects the states on free atoms' orbitals, made orthogonal by Löwdin's method, and our own script averages over energy, so counts and shares are approximate.", "A shell's centre is the mean energy of the middle 80% of its filled states, over all its element's atoms, and its marks are the means around their 10% and 90% points. Its count includes its share of the bonds, so a formally empty shell has one too.", "Energies are from the Fermi level, and states are counted down to −12 eV, or −17 for B 2p. A shell may have gaps between its marks, so its centre is a mean and needn't be a level. Weight in a distant band can pull a mark far out, and the centre too.", "Densities of states are of both spins, and are converged to about 5%, except beside narrow peaks and in dips. Those at the Fermi level are averaged over about 0.1 eV, so beside a steep edge they take in its tail.", "The rest of the states lies in shells that aren't named, such as most elements' outer s, or in no orbital, as between the atoms. Most metals' empty p shells aren't projected on, so their neighbours' counts and shares take in part of that weight.", "The empty d shell of Sr is projected on for the shares, and not for the counts.", "The d shell of Sr is wide enough to take in part of the neighbours' states, so its weight at the Fermi level can be too high."], "structure": {"cell": {"a": 3.889, "c": 10.594}, "sites": [["Sr", "2a", 0, 0, 0], ["Rh", "4d", 0, 0.5, 0.25], ["B", "4e", 0, 0, 0.3251]], "relaxed_in": "r²SCAN", "starting_structure": "a calculated one from the Alexandria database"}, "values": {"filled_shells": {"Rh 4d": {"electrons_per_atom": 8.2, "centre_eV": -3.68, "lower_mark_eV": -6.5, "upper_mark_eV": -1.6}, "B 2p": {"electrons_per_atom": 2.4, "centre_eV": -3.76, "lower_mark_eV": -5.9, "upper_mark_eV": -0.9}}, "states_at_the_fermi_level_per_eV_per_atom": 0.13, "mean_states_per_eV_per_atom_in_ranges_from_the_fermi_level": {"−1.5 to 0 eV": 0.32, "−0.3 to 0 eV": 0.15, "0 to 0.3 eV": 0.2, "0 to 1.5 eV": 0.36}, "shares_at_the_fermi_level_percent": {"B 2p": 38, "Rh 4d": 31, "Sr 4d": 23, "the rest": 7}, "states_at_the_fermi_level_per_eV_per_atom_of_its_element": {"Sr 4d": 0.15, "Rh 4d": 0.1, "B 2p": 0.12}}, "ground_state": {"method": "r²SCAN", "program": "our DFT code", "energy_above_hull_meV_per_atom": 32, "magnetic_order": "none"}, "notes_on_the_results": {"notes": ["Within 1.5 eV of the Fermi level the density of states, per eV and atom and averaged over about 0.1 eV, is highest (0.76) at +1.35 eV. Within 1.5 eV of the Fermi level it is lowest (0.098) at −0.05 eV.", "The remaining notes are on the crystal's structure and ground state.", "The crystal lies 32 meV per atom above another structure of this formula, a measured one (COD 7209441) in space group Fddd."]}, "run_times": {"this_property": ["Our DFT code, r²SCAN single point with density of states, 2 runs (5 atoms, 10×10×10 k-mesh, 18×18×18 k-mesh for the density of states): 28 to 29 s each on 4 vCPUs (AMD EPYC).", "Of these, the runs added for the analysis of the shells (methods run: r²SCAN) used 1.9 vCPU-minutes.", "Of these, the runs added for the analysis of the Fermi level (methods run: r²SCAN) used 1.9 vCPU-minutes.", "A calculation may also rest on runs that weren't added for it."]}}